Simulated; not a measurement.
{"material": "Pt₂Ge on H-terminated diamond(001)", "family": "contacts to diamond", "design": {"semiconductor": "diamond", "face": "(001)", "contact": "Pt2Ge", "termination": "H"}, "name": "Pt₂Ge on H-terminated diamond(001)", "semiconductor": "diamond", "semiconductor_face": "(001)", "contact": "Pt2Ge", "contact_structure": "Fe₂P type", "contact_space_group": "P-62m", "spin": "none, so any magnetic order is left out", "terminating_element": "H", "segregated_element": null, "method": "Periodic cells of alternating semiconductor and contact, each with two interfaces and its own orientation of the contact, which takes the strain. The learned potential PET-MAD chose each cell's endings and arrangement. Our DFT code then relaxed all but the semiconductor's middle in r²SCAN (PAW, 480 eV). A barrier joins r²SCAN's Fermi level to the bulk's HSE06 band edges through the electrostatic potential in that middle, with spin–orbit coupling in the valence edge. It and the interface energy are means of the cell's two interfaces. The interface energy is against the bulk semiconductor and the strained contact, whose strain energy is the learned potential's, at the chemical potentials given, which are in the middle of any range that is left free, and against the pure element for any added atoms. That with no reservoir has each cell at the potentials that favour it least, of those that the two crystals allow. A relaxation has settled once its forces are under 0.12 eV/Å and the next step promises under 0.03 eV, or once they are under 0.35 eV/Å and two steps have gained under 0.03 eV.", "check_against_measurements": {"summary": "This method failed its comparison with measurements on such contacts. Against published hole barriers of 38 contacts on bare or terminated diamond, it was 0.62 eV off (root mean square), and 0.31 eV too high on average. The difference between two contacts or terminations was 0.66 eV off, which ties with the 0.67 eV of predicting none. Compounds and interface energies are unchecked. That comparison came before terminated faces were made to keep their order, and a rerun of most of those cases was no better. The calculated gap is 5.30 eV, against a measured 5.47 (as quoted by Baumann and Nemanich, Journal of Applied Physics 83, 2072, 1998). So these values are this method's, and aren't known to be a real contact's.", "properties": {}}, "notes": ["with one cell, the barrier is that of the arrangement found, and another search could give a different one", "every interface is clean and at 0 K; the search lets the outer 3 to 4 Å of each crystal mix, which for a reactive metal can take up most or all of the contact, as that may be only 11 Å thick", "the search is short and can miss the lowest arrangement, and the barriers have no image lowering or band bending", "the k-mesh is shifted to leave out the zone's centre, so states at a band's very edge aren't sampled; a negative barrier means that the Fermi level lies in the band, and its size is rough", "VASP supplied the band edges' small steps from the k-mesh to the true extrema, and the spin–orbit shift", "each face has one terminating atom for each of its outer atoms, and the search favoured arrangements that keep that layer on it under the contact"], "caution": "Some of these results are doubtful; see the notes after them.", "electron_barrier_eV": 4.92, "hole_barrier_eV": 0.38, "hse06_band_gap_eV": 5.3, "interface_energy_J_per_m2": 1.25, "interface_energy_with_no_reservoir_J_per_m2": 1.42, "values_are": "means over the cells", "cells_without_a_result": 0, "barrier_standard_error_eV": 0.14, "barrier_standard_error_is": "from the 0.14 eV by which such a contact's cells usually scatter", "chemical_potentials_against_the_elements_eV": {"C": 0.0, "Pt": -0.27, "Ge": -0.54}, "cells": [{"contact_face": "(10-10)", "contact_strains_percent": [6.1, -0.2], "area_angstrom2": 50.7, "formula": "C176H16Ge18Pt32", "electron_barrier_eV": 4.92, "hole_barrier_eV": 0.38, "interface_energy_J_per_m2": 1.25, "k_mesh": [4, 4, 1], "largest_force_eV_per_angstrom": 0.306, "relaxation_settled": true, "thickest_mixed_layer_angstrom": 0.0, "contact_atoms": 50, "contact_atoms_over_3.6_angstrom_from_the_semiconductors": 50, "structure_from_the_learned_potential": {"lattice_angstrom": [[5.035, 5.035, 0.0], [-5.035, 5.035, 0.0], [-0.019, 1.185, 40.733]], "species": ["Pt", "Ge", "Pt", "Pt", "Ge", "Pt", "Pt", "Pt", "Ge", "Ge", "H", "H", "H", "H", "H", "H", "H", "H", "C", "C", "C", "C", "C", "C", "C", "C", "C", "C", "C", "C", "C", "C", "C", "C", "C", "C", "C", "C", "C", "C", "C", "C", "C", "C", "C", "C", "C", "C", "C", "C", "C", "C", "C", "C", "C", "C", "C", "C", "C", "C", "C", "C", "C", "C", "C", "C", "C", "C", "C", "C", "C", "C", "C", "C", "C", "C", "C", "C", "C", "C", "C", "C", "C", "C", "C", "C", "C", "C", "C", "C", "C", "C", "C", "C", "C", "C", "C", "C", "C", "C", "C", "C", "C", "C", "C", "C", "C", "C", "C", "C", "C", "C", "C", "C", "C", "C", "C", "C", "C", "C", "C", "C", "C", "C", "C", "C", "C", "C", "C", "C", "C", "C", "C", "C", "C", "C", "C", "C", "C", "C", "C", "C", "C", "C", "C", "C", "C", "C", "C", "C", "C", "C", "C", "C", "C", "C", "C", "C", "C", "C", "C", "C", "C", "C", "C", "C", "C", "C", "C", "C", "C", "C", "C", "C", "C", "C", "C", "C", "C", "C", "C", "C", "C", "C", "C", "C", "C", "C", "C", "C", "C", "C", "C", "C", "H", "H", "H", "H", "H", "H", "H", "H", "Ge", "Ge", "Pt", "Pt", "Pt", "Ge", "Pt", "Pt", "Ge", "Pt", "Pt", "Pt", "Ge", "Ge", "Pt", "Pt", "Pt", "Pt", "Ge", "Ge", "Pt", "Pt", "Pt", "Pt", "Ge", "Ge", "Pt", "Pt", "Pt", "Pt", "Ge", "Ge", "Pt", "Pt", "Pt", "Pt", "Ge", "Ge", "Pt", "Pt"], "cartesian_positions_angstrom": [[1.396, 3.955, -14.601], [1.034, 8.634, -13.933], [-1.488, 4.002, -14.01], [-3.595, 6.111, -14.01], [-0.902, 1.66, -14.47], [-0.837, 6.759, -13.708], [3.935, 4.523, -13.274], [1.967, 6.503, -13.272], [0.247, 4.896, -12.45], [2.332, 2.8, -12.443], [-1.234, 3.78, -9.833], [-3.781, 3.788, -9.822], [1.242, 6.296, -9.82], [1.248, 1.271, -9.835], [1.254, 3.776, -9.83], [-1.238, 8.812, -9.829], [3.805, 6.289, -9.832], [-1.233, 6.291, -9.826], [0.82, 8.816, -8.822], [-0.803, 3.778, -8.829], [-0.808, 6.294, -8.822], [0.805, 6.295, -8.819], [-0.805, 1.26, -8.825], [0.812, 1.264, -8.834], [-0.8, 8.816, -8.828], [0.815, 3.775, -8.83], [1.166, 7.555, -8.014], [-3.863, 5.044, -8.017], [-1.164, 5.034, -8.013], [-1.164, 2.524, -8.018], [-1.164, 7.556, -8.018], [1.158, 2.516, -8.012], [1.165, 5.032, -8.014], [3.872, 5.038, -8.012], [-2.514, 2.516, -7.208], [-2.514, 5.043, -7.204], [2.519, 5.038, -7.206], [2.516, 2.521, -7.212], [-0.006, 2.519, -7.022], [-0.003, 7.557, -7.024], [0.002, 5.033, -7.023], [5.038, 5.038, -7.029], [2.522, 3.774, -6.278], [2.519, 6.296, -6.275], [-2.52, 6.297, -6.278], [-2.515, 3.776, -6.286], [0.004, 3.778, -6.174], [0.01, 8.82, -6.172], [-0.006, 1.26, -6.174], [-0.004, 6.296, -6.175], [3.766, 3.778, -5.341], [1.277, 3.782, -5.342], [-3.765, 6.298, -5.338], [-1.275, 6.3, -5.338], [1.274, 6.291, -5.338], [-3.753, 3.777, -5.332], [3.759, 6.294, -5.335], [-1.272, 3.778, -5.339], [1.273, 2.525, -4.452], [-1.273, 5.04, -4.449], [-1.274, 7.557, -4.447], [1.27, 5.035, -4.453], [-3.759, 5.04, -4.447], [-1.273, 2.518, -4.448], [3.763, 5.035, -4.453], [1.273, 7.55, -4.446], [0.0, 0.0, -3.561], [0.0, 2.518, -3.561], [-2.518, 2.518, -3.561], [-2.518, 5.036, -3.561], [2.518, 2.518, -3.561], [2.518, 5.036, -3.561], [0.0, 5.036, -3.561], [0.0, 7.553, -3.561], [0.0, 1.259, -2.67], [0.0, 3.777, -2.67], [-2.518, 3.777, -2.67], [-2.518, 6.294, -2.67], [2.518, 3.777, -2.67], [2.518, 6.294, -2.67], [0.0, 6.294, -2.67], [0.0, 8.812, -2.67], [-3.777, 3.777, -1.78], [1.259, 1.259, -1.78], [-1.259, 1.259, -1.78], [-1.259, 3.777, -1.78], [-1.259, 6.294, -1.78], [3.777, 3.777, -1.78], [1.259, 3.777, -1.78], [1.259, 6.294, -1.78], [-3.777, 5.036, -0.89], [1.259, 2.518, -0.89], [-1.259, 2.518, -0.89], [-1.259, 5.036, -0.89], [-1.259, 7.553, -0.89], [3.777, 5.036, -0.89], [1.259, 5.036, -0.89], [1.259, 7.553, -0.89], [-2.518, 2.518, 0.0], [-2.518, 5.036, 0.0], [0.0, 0.0, 0.0], [0.0, 2.518, 0.0], [0.0, 5.036, 0.0], [0.0, 7.553, 0.0], [2.518, 2.518, 0.0], [2.518, 5.036, 0.0], [-2.518, 3.777, 0.89], [-2.518, 6.294, 0.89], [0.0, 1.259, 0.89], [0.0, 3.777, 0.89], [0.0, 6.294, 0.89], [0.0, 8.812, 0.89], [2.518, 3.777, 0.89], [2.518, 6.294, 0.89], [-1.259, 1.259, 1.78], [-1.259, 3.777, 1.78], [-3.777, 3.777, 1.78], [1.259, 1.259, 1.78], [1.259, 3.777, 1.78], [1.259, 6.294, 1.78], [-1.259, 6.294, 1.78], [3.777, 3.777, 1.78], [-1.259, 2.518, 2.67], [-1.259, 5.036, 2.67], [-3.777, 5.036, 2.67], [1.259, 2.518, 2.67], [1.259, 5.036, 2.67], [1.259, 7.553, 2.67], [-1.259, 7.553, 2.67], [3.777, 5.036, 2.67], [0.0, 0.0, 3.561], [0.0, 2.518, 3.561], [-2.518, 2.518, 3.561], [-2.518, 5.036, 3.561], [2.518, 2.518, 3.561], [2.518, 5.036, 3.561], [0.0, 5.036, 3.561], [0.0, 7.553, 3.561], [-2.521, 6.295, 4.444], [-2.517, 3.777, 4.443], [2.517, 3.776, 4.443], [2.52, 6.294, 4.443], [-0.001, 3.777, 4.454], [-0.001, 8.812, 4.457], [0.0, 6.294, 4.455], [-0.001, 1.258, 4.456], [-1.276, 6.304, 5.335], [-1.273, 3.787, 5.338], [3.759, 3.78, 5.339], [-3.761, 3.776, 5.337], [1.272, 3.78, 5.338], [1.275, 6.296, 5.336], [-3.763, 6.292, 5.341], [3.763, 6.301, 5.341], [-1.273, 5.046, 6.228], [1.27, 5.038, 6.23], [1.272, 7.554, 6.228], [-1.278, 7.559, 6.23], [1.269, 2.518, 6.225], [-1.278, 2.527, 6.229], [-3.77, 5.032, 6.23], [3.756, 5.04, 6.227], [-0.005, 7.55, 7.066], [5.028, 5.038, 7.065], [-0.002, 5.03, 7.068], [-0.002, 2.516, 7.065], [-2.522, 5.039, 7.167], [2.512, 2.515, 7.172], [2.516, 5.034, 7.173], [-2.522, 2.522, 7.172], [-0.006, 8.814, 7.912], [-0.001, 6.29, 7.913], [-0.002, 1.259, 7.918], [-0.004, 3.773, 7.92], [2.512, 6.297, 8.098], [-2.524, 3.78, 8.101], [-2.52, 6.292, 8.101], [2.513, 3.775, 8.101], [1.153, 8.808, 8.907], [-1.167, 8.813, 8.904], [1.157, 6.296, 8.91], [-1.169, 1.261, 8.904], [1.161, 1.269, 8.909], [-1.162, 6.293, 8.905], [1.158, 3.78, 8.909], [-1.169, 3.781, 8.909], [0.806, 7.554, 9.725], [-0.81, 7.556, 9.715], [0.798, 5.036, 9.72], [0.808, 2.524, 9.727], [4.219, 5.037, 9.716], [-0.813, 2.519, 9.715], [-4.234, 5.04, 9.706], [-0.818, 5.036, 9.728], [1.235, 7.56, 10.73], [-1.245, 7.566, 10.717], [1.246, 2.525, 10.727], [3.788, 5.035, 10.72], [-1.248, 2.521, 10.716], [1.222, 5.038, 10.726], [-1.248, 5.041, 10.731], [-3.806, 5.035, 10.711], [2.761, 3.542, 13.383], [-0.214, 6.53, 13.394], [1.411, 8.232, 14.227], [4.475, 5.158, 14.231], [1.672, 5.428, 14.592], [-3.423, 5.369, 15.428], [-1.078, 4.783, 14.944], [1.022, 2.679, 14.949], [-1.483, 2.269, 14.861], [-1.14, 7.661, 15.566], [3.594, 5.156, 16.83], [1.386, 7.36, 16.824], [1.943, 3.324, 17.113], [-0.443, 5.709, 17.11], [-0.91, 2.861, 17.244], [-3.85, 4.949, 17.804], [1.472, 5.243, 18.708], [-1.047, 7.756, 18.553], [-0.778, 0.84, 19.049], [-2.922, 2.982, 19.043], [1.166, 2.406, 19.236], [-1.363, 4.932, 19.231], [-1.293, 2.477, 20.956], [-3.825, 4.978, 20.718], [0.618, 4.386, 20.903], [-1.879, 6.916, 20.774], [3.274, 4.532, 20.841], [0.767, 7.047, 20.842], [1.192, 2.406, 22.429], [-1.362, 4.961, 22.438], [-0.407, 0.487, 22.622], [-3.276, 3.36, 22.624], [1.45, 5.216, 23.136], [-1.02, 7.784, 22.982], [-1.281, 2.483, 23.87], [-3.443, 5.368, 24.425], [2.088, 3.187, 24.57], [-0.572, 5.858, 24.574], [3.88, 4.887, 24.834], [1.122, 7.652, 24.836]]}, "structure_relaxed_in_r2scan": {"lattice_angstrom": [[5.035, 5.035, 0.0], [-5.035, 5.035, 0.0], [-0.093, 1.122, 40.797]], "species": ["Pt", "Ge", "Pt", "Pt", "Ge", "Pt", "Pt", "Pt", "Ge", "Ge", "H", "H", "H", "H", "H", "H", "H", "H", "C", "C", "C", "C", "C", "C", "C", "C", "C", "C", "C", "C", "C", "C", "C", "C", "C", "C", "C", "C", "C", "C", "C", "C", "C", "C", "C", "C", "C", "C", "C", "C", "C", "C", "C", "C", "C", "C", "C", "C", "C", "C", "C", "C", "C", "C", "C", "C", "C", "C", "C", "C", "C", "C", "C", "C", "C", "C", "C", "C", "C", "C", "C", "C", "C", "C", "C", "C", "C", "C", "C", "C", "C", "C", "C", "C", "C", "C", "C", "C", "C", "C", "C", "C", "C", "C", "C", "C", "C", "C", "C", "C", "C", "C", "C", "C", "C", "C", "C", "C", "C", "C", "C", "C", "C", "C", "C", "C", "C", "C", "C", "C", "C", "C", "C", "C", "C", "C", "C", "C", "C", "C", "C", "C", "C", "C", "C", "C", "C", "C", "C", "C", "C", "C", "C", "C", "C", "C", "C", "C", "C", "C", "C", "C", "C", "C", "C", "C", "C", "C", "C", "C", "C", "C", "C", "C", "C", "C", "C", "C", "C", "C", "C", "C", "C", "C", "C", "C", "C", "C", "C", "C", "C", "C", "C", "C", "H", "H", "H", "H", "H", "H", "H", "H", "Ge", "Ge", "Pt", "Pt", "Pt", "Ge", "Pt", "Pt", "Ge", "Pt", "Pt", "Pt", "Ge", "Ge", "Pt", "Pt", "Pt", "Pt", "Ge", "Ge", "Pt", "Pt", "Pt", "Pt", "Ge", "Ge", "Pt", "Pt", "Pt", "Pt", "Ge", "Ge", "Pt", "Pt", "Pt", "Pt", "Ge", "Ge", "Pt", "Pt"], "cartesian_positions_angstrom": [[1.476, 4.026, -14.805], [1.058, 8.651, -13.872], [-1.466, 3.985, -14.099], [-3.605, 6.125, -14.098], [-0.933, 1.623, -14.43], [-0.855, 6.737, -13.656], [3.934, 4.516, -13.24], [1.96, 6.492, -13.239], [0.302, 4.778, -12.564], [2.224, 2.855, -12.557], [-1.226, 3.776, -9.84], [-3.808, 3.78, -9.841], [1.239, 6.291, -9.836], [1.231, 1.266, -9.846], [1.242, 3.778, -9.83], [-1.241, 8.807, -9.836], [3.798, 6.293, -9.834], [-1.234, 6.297, -9.84], [0.811, 8.812, -8.83], [-0.808, 3.778, -8.83], [-0.811, 6.296, -8.832], [0.811, 6.292, -8.829], [-0.808, 1.259, -8.828], [0.814, 1.261, -8.836], [-0.811, 8.811, -8.83], [0.813, 3.777, -8.826], [1.169, 7.551, -8.02], [-3.867, 5.038, -8.025], [-1.168, 5.038, -8.022], [-1.168, 2.518, -8.019], [-1.171, 7.555, -8.019], [1.168, 2.518, -8.019], [1.167, 5.035, -8.018], [3.864, 5.034, -8.021], [-2.517, 2.519, -7.216], [-2.519, 5.035, -7.219], [2.516, 5.036, -7.211], [2.517, 2.515, -7.212], [0.0, 2.518, -7.026], [0.0, 7.555, -7.028], [-0.002, 5.037, -7.027], [5.036, 5.036, -7.029], [2.52, 3.776, -6.289], [2.517, 6.298, -6.29], [-2.517, 6.291, -6.288], [-2.52, 3.779, -6.288], [0.003, 3.777, -6.175], [-0.002, 8.812, -6.177], [-0.002, 1.259, -6.177], [-0.0, 6.295, -6.178], [3.764, 3.777, -5.339], [1.275, 3.776, -5.34], [-3.765, 6.294, -5.34], [-1.272, 6.293, -5.338], [1.272, 6.295, -5.341], [-3.766, 3.778, -5.338], [3.762, 6.296, -5.34], [-1.271, 3.777, -5.34], [1.272, 2.518, -4.45], [-1.274, 5.034, -4.447], [-1.272, 7.553, -4.45], [1.273, 5.036, -4.448], [-3.764, 5.037, -4.449], [-1.272, 2.519, -4.45], [3.764, 5.036, -4.448], [1.273, 7.553, -4.45], [0.0, 0.0, -3.561], [0.0, 2.518, -3.561], [-2.518, 2.518, -3.561], [-2.518, 5.036, -3.561], [2.518, 2.518, -3.561], [2.518, 5.036, -3.561], [0.0, 5.036, -3.561], [0.0, 7.553, -3.561], [0.0, 1.259, -2.67], [0.0, 3.777, -2.67], [-2.518, 3.777, -2.67], [-2.518, 6.294, -2.67], [2.518, 3.777, -2.67], [2.518, 6.294, -2.67], [0.0, 6.294, -2.67], [0.0, 8.812, -2.67], [-3.777, 3.777, -1.78], [1.259, 1.259, -1.78], [-1.259, 1.259, -1.78], [-1.259, 3.777, -1.78], [-1.259, 6.294, -1.78], [3.777, 3.777, -1.78], [1.259, 3.777, -1.78], [1.259, 6.294, -1.78], [-3.777, 5.036, -0.89], [1.259, 2.518, -0.89], [-1.259, 2.518, -0.89], [-1.259, 5.036, -0.89], [-1.259, 7.553, -0.89], [3.777, 5.036, -0.89], [1.259, 5.036, -0.89], [1.259, 7.553, -0.89], [-2.518, 2.518, 0.0], [-2.518, 5.036, 0.0], [0.0, 0.0, 0.0], [0.0, 2.518, 0.0], [0.0, 5.036, 0.0], [0.0, 7.553, 0.0], [2.518, 2.518, 0.0], [2.518, 5.036, 0.0], [-2.518, 3.777, 0.89], [-2.518, 6.294, 0.89], [0.0, 1.259, 0.89], [0.0, 3.777, 0.89], [0.0, 6.294, 0.89], [0.0, 8.812, 0.89], [2.518, 3.777, 0.89], [2.518, 6.294, 0.89], [-1.259, 1.259, 1.78], [-1.259, 3.777, 1.78], [-3.777, 3.777, 1.78], [1.259, 1.259, 1.78], [1.259, 3.777, 1.78], [1.259, 6.294, 1.78], [-1.259, 6.294, 1.78], [3.777, 3.777, 1.78], [-1.259, 2.518, 2.67], [-1.259, 5.036, 2.67], [-3.777, 5.036, 2.67], [1.259, 2.518, 2.67], [1.259, 5.036, 2.67], [1.259, 7.553, 2.67], [-1.259, 7.553, 2.67], [3.777, 5.036, 2.67], [0.0, 0.0, 3.561], [0.0, 2.518, 3.561], [-2.518, 2.518, 3.561], [-2.518, 5.036, 3.561], [2.518, 2.518, 3.561], [2.518, 5.036, 3.561], [0.0, 5.036, 3.561], [0.0, 7.553, 3.561], [-2.518, 6.294, 4.446], [-2.519, 3.776, 4.447], [2.518, 3.777, 4.449], [2.517, 6.295, 4.448], [-0.0, 3.777, 4.457], [-0.002, 8.812, 4.458], [0.0, 6.294, 4.456], [-0.002, 1.258, 4.457], [-1.273, 6.294, 5.34], [-1.274, 3.773, 5.341], [3.761, 3.78, 5.343], [-3.763, 3.776, 5.341], [1.273, 3.774, 5.341], [1.272, 6.294, 5.342], [-3.762, 6.295, 5.338], [3.761, 6.294, 5.342], [-1.273, 5.033, 6.228], [1.271, 5.034, 6.232], [1.272, 7.553, 6.23], [-1.271, 7.554, 6.23], [1.273, 2.516, 6.232], [-1.273, 2.516, 6.234], [-3.762, 5.038, 6.231], [3.761, 5.038, 6.233], [0.002, 7.553, 7.072], [5.035, 5.036, 7.07], [-0.002, 5.037, 7.072], [0.0, 2.52, 7.073], [-2.516, 5.035, 7.181], [2.518, 2.519, 7.182], [2.515, 5.037, 7.18], [-2.521, 2.517, 7.181], [0.001, 8.813, 7.921], [0.001, 6.295, 7.924], [-0.002, 1.26, 7.921], [-0.002, 3.778, 7.924], [2.521, 6.293, 8.109], [-2.516, 3.776, 8.111], [-2.521, 6.294, 8.11], [2.519, 3.779, 8.108], [1.169, 8.807, 8.914], [-1.169, 8.811, 8.912], [1.174, 6.293, 8.913], [-1.17, 1.262, 8.917], [1.166, 1.263, 8.916], [-1.172, 6.289, 8.912], [1.171, 3.779, 8.913], [-1.171, 3.779, 8.917], [0.814, 7.548, 9.73], [-0.806, 7.55, 9.712], [0.808, 5.037, 9.725], [0.81, 2.523, 9.727], [4.22, 5.036, 9.725], [-0.811, 2.521, 9.729], [-4.23, 5.033, 9.719], [-0.814, 5.035, 9.732], [1.236, 7.55, 10.74], [-1.231, 7.55, 10.716], [1.231, 2.519, 10.736], [3.794, 5.035, 10.732], [-1.235, 2.52, 10.737], [1.233, 5.036, 10.733], [-1.239, 5.038, 10.74], [-3.807, 5.034, 10.728], [2.754, 3.402, 13.485], [-0.358, 6.519, 13.49], [1.353, 8.177, 14.173], [4.413, 5.112, 14.177], [1.597, 5.36, 14.579], [-3.516, 5.283, 15.37], [-1.154, 4.749, 15.025], [0.986, 2.61, 15.026], [-1.522, 2.239, 14.795], [-1.119, 7.682, 15.737], [3.558, 5.219, 16.791], [1.453, 7.324, 16.789], [1.95, 3.341, 17.162], [-0.426, 5.717, 17.162], [-0.855, 2.911, 17.236], [-3.845, 4.956, 17.801], [1.53, 5.298, 18.787], [-0.985, 7.818, 18.693], [-0.773, 0.854, 18.999], [-2.912, 2.993, 18.997], [1.157, 2.418, 19.272], [-1.349, 4.924, 19.272], [-1.294, 2.474, 20.961], [-3.811, 4.992, 20.764], [0.627, 4.394, 20.92], [-1.895, 6.908, 20.807], [3.372, 4.621, 20.864], [0.854, 7.14, 20.863], [1.162, 2.406, 22.454], [-1.361, 4.93, 22.455], [-0.398, 0.472, 22.731], [-3.292, 3.368, 22.728], [1.532, 5.298, 23.037], [-0.997, 7.806, 22.938], [-1.331, 2.434, 23.93], [-3.385, 5.418, 24.484], [2.083, 3.186, 24.569], [-0.579, 5.85, 24.57], [3.958, 4.797, 24.934], [1.034, 7.723, 24.931]]}}], "notes_on_the_results": {"notes": ["at hole barriers under 0.59 eV the Fermi level is inside r²SCAN's own valence band, whose holes may hold the barrier up", "the search could add or remove atoms at the chemical potentials given, as if from a reservoir, and the interface energy includes what that gained; had the two crystals been their only source, with pure elements left over, the same cells would give 1.42 J/m², or less if those elements reacted in turn"]}, "run_times": ["structure search with the learned potential PET-MAD, 2 runs (225 to 242 atoms): 1,078 to 1,129 s each on 16 vCPUs (Intel Xeon).", "r²SCAN relaxation in our DFT code (242 atoms): 395 s on 16 vCPUs (Intel Xeon).", "r²SCAN single point in our DFT code (242 atoms): 529 s on 16 vCPUs (AMD EPYC)."]}